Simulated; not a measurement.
{"formula": "ZnSnAs2", "space_group": "I-42d", "property": "the elastic constants, and the bulk, shear and Young's moduli", "method": {"name": "small strains, starting from the crystal as relaxed in rVV10", "program": "VASP 6.6.1", "run_in": "rVV10", "as_run": ["VASP strained the relaxed crystal, in rVV10."], "in_general": "The cell is strained slightly along each independent direction, its atoms are relaxed, and the elastic constants are read from the stresses, in the ground state's own method and magnetic order. The moduli are Hill's means for a dense polycrystal at 0 K. They say how a perfect crystal gives at first, and nothing of when it yields or breaks. Our DFT code, VASP or ABINIT gives the forces and stresses, and our own scripts fit the constants to them. Outside our DFT code they also relax the atoms, and they correct VASP's stress for its cutoff."}, "notes": ["VASP strained the relaxed crystal, in rVV10."], "structure": {"cell": {"a": 5.969, "c": 12.006}, "sites": [["Zn", "4a", 0, 0, 0], ["Sn", "4b", 0, 0, 0.5], ["As", "8d", 0.2249, 0.25, 0.125]], "relaxed_in": "rVV10", "starting_structure": "a measured one from the Crystallography Open Database"}, "values": {"bulk_modulus_in_GPa": 52, "shear_modulus_in_GPa": 29, "Young's_modulus_in_GPa": 73}, "notes_on_the_results": {"notes": ["Elastic constants in GPa (atoms relaxed under strains of about 2%, x along a and y in the plane of a and b): C₁₁ = 76.6, C₁₂ = 40.2, C₁₃ = 39.5, C₃₃ = 78.7, C₄₄ = 37.9, C₆₆ = 38.1.", "A polycrystal, by Hill's mean: bulk modulus 52.2 GPa, shear modulus 28.6 GPa, Young's modulus 72.6 GPa, Poisson's ratio 0.27."]}, "run_times": {"this_calculation": ["The learned potential PET-OMat, finite-difference Hessian to precondition DFT's relaxation, 4 runs (8 atoms): 9 to 10 s each on 4 vCPUs, summing to 38 s.", "VASP, rVV10 relaxation in a fixed cell for the elastic constants, 4 runs (8 atoms, 12×12×12 k-mesh, 3 steps): 21 to 54 min each on 16 vCPUs (AMD EPYC), summing to 2.5 h.", "Together these used 40 vCPU-hours."]}}